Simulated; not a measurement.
{"formula": "Sr3Ru4Ga4", "space_group": "I-43m", "property": "surface energy and work function", "of": {"face": "(2 1 1)", "terminations": ["Ga, with 2 Ga at 0.55 Å beneath it as cut", "SrRuGa, with 2 Ru at 0.76 Å beneath it as cut"]}, "method": {"name": "r²SCAN on a slab", "program": "dft", "known_error": "In our r²SCAN tests, work functions were 0.2 eV too low on average and up to 0.7 (37 faces of 16 crystals), and five elements' mean surface energies within 21% of measurement; compounds' are untested."}, "notes": ["The surface stress is rough: in our test on one face of a metal, it went from 0.8 to 1.9 N/m with the mesh and the thickness.", "The cut breaks 18.9 Sr–Ga (3.20 to 3.68 Å), 8.1 Ru–Ga (2.48 to 2.59 Å), 6.8 Sr–Ru (3.23 Å), 5.4 Sr–Sr (3.89 Å) and 4.1 Ru–Ru (2.64 Å) bonds per nm², for the two new faces together.", "The slab's two sides differ, so its energy and stress are their means, and any pair of numbers is in the order of the terminations.", "The slab is bare and stoichiometric. A learned potential (PET-OMat) chose its cut and starting positions, from which r²SCAN relaxed it, with its middle held. A reconstruction may have been missed, and no other thickness was tried."], "structure": {"cell": {"a": 7.773}, "sites": [["Sr", "6b", 0, 0.5, 0.5], ["Ru", "8c", 0.12, 0.12, 0.12], ["Ga", "8c", 0.3044, 0.3044, 0.3044]], "relaxed_in": "r²SCAN", "starting_structure": "a calculated one from the Open Quantum Materials Database", "slab": {"atoms": 44, "thickness_A": 12.7, "surface_cell": {"a": 6.73, "b": 10.99, "gamma": 90.0}}}, "values": {"mean_surface_energy_J_per_m2": 1.34, "work_function_eV": [3.59, 3.31], "mean_tensile_surface_stress_averaged_over_directions_N_per_m": 1.3, "outer_atoms_move_out_from_slab_middle_A": [{"Ga": 0.0}, {"Sr": 0.12, "Ru": -0.13, "Ga": -0.08}]}, "ground_state": {"method": "r²SCAN", "program": "dft", "energy_above_hull_meV_per_atom": 6, "magnetic_order": "none"}, "notes_on_the_results": {"notes": ["Another cut of this face gives 1.35 J/m², as the mean of its two sides."]}, "run_times": {"this_property": ["The learned potential PET-OMat, first guess at the structure, which DFT may not use (11 atoms): 12 s on 4 vCPUs (AMD EPYC).", "The learned potential PET-OMat, screening and relaxations of candidate slabs, 3 runs (at most 112 atoms): from 61 s (1 face) to 3.5 min (8 faces) on 16 vCPUs (Intel Xeon), summing to 5.9 min.", "r²SCAN relaxation in a fixed cell, 5 runs (cell with vacuum): from 30 s (33 atoms, 25 k-points, 5 steps) to 6.1 min (88 atoms, 12 k-points, 7 steps) on 16 vCPUs (AMD EPYC), summing to 10 min.", "r²SCAN single point, 8 runs: from 28 s (33 atoms, 49 k-points, cell with vacuum) to 4.9 min (88 atoms, 25 k-points, cell with vacuum) on 16 vCPUs, summing to 13 min.", "r²SCAN single point, 2 runs (11 atoms): 2.2 min (833 k-points) and 2.4 min (972 k-points) on 4 vCPUs (AMD EPYC).", "Together these used 8.1 vCPU-hours.", "These runs were for 5 cuts of its faces together."]}}